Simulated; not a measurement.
{"molecule": "FeMe", "what": "How methyliron ionises, takes up an electron and breaks into ions, in the gas", "formula": "CH3Fe", "ligands": {"Me": "methyl"}, "about": "Each species is calculated as one molecule in vacuum, in its lowest form found. Molecules are chosen to fill series, and some have never been made.", "series": ["The ions of MMe, in the gas", "The ions of FeX, in the gas", "Ions by the loss of Me from MMe, in the gas", "Ions by the loss of X from FeX, in the gas"], "method": {"program": "PySCF 2.15.1, with density fitting. Our own code converges most of its orbitals, by direct minimisation, moves the atoms, and does some of its sums in a faster order.", "structures": "Relaxed in ωB97X-D3(BJ) and def2-TZVP (def2-SVP on C and H past 12 atoms), with core potentials beyond Kr, and with diffuse s and p functions for an anion. Differences of its forces gave the harmonic vibrations. Hirshfeld's charges and spins rest on spherical, spin-restricted Hartree–Fock atoms in their ground configurations, with fractional fillings.", "search": "A neutral's shapes, conformers and spins were searched with the learned potential OrbMol-v2, and then with DFT. Each ion was relaxed in its likely spins, first in def2-SVP, from the neutral's structure, from forms that the potential proposed and, with up to 8 atoms, from stretched and bent ones. It's the lowest form that any start reached, even if its bonds changed. Other isomers weren't searched for, and may lie lower.", "energies": "Differences of single points on those structures, with all electrons and scalar relativity (X2C), in x2c-TZVPPall with diffuse s, p and d functions (on H, x2c-TZVPall with a diffuse s). Each electronic state is the lowest found in ωB97X-D3(BJ), and the other methods start from it. Open shells are unrestricted, and so is a singlet where that was found to lower it. The main method is ωB97M-V, whose VV10 term is added after convergence, and B2GP-PLYP is a double hybrid. Each species has the spin that is lowest in ωB97M-V, unless all three other functionals put another lower. PBE0, and r²SCAN more so, tend to spread a hole or an extra electron too widely, which makes such ions too stable. An anion counts only if it holds its electron, in ωB97M-V and at its own structure, since the energy of one that doesn't depends on the basis.", "CCSD(T)": "On BHandHLYP's determinant of the same state, in x2c-QZVPPall with diffuse s to f functions (on H, x2c-TZVPPall with diffuse s and p). The empty orbitals are cut to the natural ones with fillings over about 10⁻⁴, and MP2 adds the rest. The valence is correlated, with the outer core of groups 1 to 12 and the filled d shell of groups 13 and 14. It isn't extrapolated to a complete basis.", "shared_terms": "Every method's value includes the same spin–orbit shift, from two-component X2C with Boettger's screening, in a split-valence basis, with 30% exact and 70% non-collinear Slater exchange, whose spin part is scaled where a transition metal's spin would otherwise change. In tests that scaling itself lowered a state by up to 0.14 eV (2% of an ionisation energy), and which states had it isn't recorded. The shift can also miss much of a degenerate level's lowering, which matters most in small radicals of heavy metals. Adiabatic values and thresholds are for 0 K, with the same unscaled zero-point energies. Vertical ones have none. An affinity is positive where the anion lies below the neutral.", "neutrals_whose_search_was_refined_in_PBE0-D3(BJ)_in_dft": ["CH3"]}, "checks_against_measurements": ["On 24 measured vertical ionisation energies of transition metals' compounds (d⁰ and d¹⁰ halides and oxides, metallocenes and two carbonyls), ωB97M-V is off by a mean of 0.22 eV (2.3%), which passes the limit of 5% that was set beforehand, as do its trends. It had no case like this one, so this counts as unchecked.", "On 23 measured adiabatic ionisation energies of transition metals' compounds (small oxides, carbonyls, Cp compounds and three monofluorides), ωB97M-V is off by a mean of 0.22 eV (2.9%), which passes the limit of 5% that was set beforehand, as do its trends. It had no case like this one, so this counts as unchecked.", "On 36 measured adiabatic electron affinities of transition metals' compounds (mostly oxides and carbonyls, with only two halides), ωB97M-V is off by a mean of 0.20 eV (9.8%), which passes the limit of 12% that was set beforehand, as do its trends. It had no case like this one, so this counts as unchecked.", "On 14 measured vertical detachment energies (two thirds of them of metal halides' closed-shell anions), ωB97M-V is off by a mean of 0.13 eV (2.7%), but that is too few to judge. It gave no value for 1 more. Its mean signed error is -2.0%, and its largest is 0.22 eV. Its differences between related molecules are 17% off, and 5 of the 5 that are clearly not zero have the right sign. The other methods' mean errors are PBE0-D3(BJ) 11.1% on 14, r²SCAN-D4 15.0% on 14, B2GP-PLYP-D3(BJ) 5.4% on 14, CCSD(T) 1.2% on 14.", "On 16 measured thresholds of dissociative ionisation (of halomethanes, three hydrides and three carbonyls), ωB97M-V is off by a mean of 0.25 eV (2.1%), which passes the limit of 3% that was set beforehand, as do its trends. It had no case like this one, so this counts as unchecked.", "Vertical affinities and the other thresholds have no check of their own."], "check_of_the_search": "120 of these molecules, of up to 25 atoms, were drawn at random and calculated again from other starts, with twice the search. Of 63 main-group ones, 59 kept their ionisation energies and adiabatic affinity within 0.05 eV (about 0.5% of an ionisation energy), and in 1 a value changed by over 0.2 eV or only one search found the ion. Of 57 with a transition metal, 54 kept their ionisation energies and adiabatic affinity within 0.05 eV (about 0.5% of an ionisation energy), and in none a value changed by over 0.2 eV or only one search found the ion.", "check_in_a_second_code": "Psi4 1.11 repeated ωB97M-V's single points for 56 small molecules drawn at random, from its own first guess and with no search for the electronic state. Of 99 adiabatic ionisation energies and affinities, 88 agree within 0.02 eV (about 0.2% of an ionisation energy, or 1% of an affinity), and 9 differ by over 0.1 eV. In 8 of those Psi4's total energies are the higher, as they would be if it stopped in a higher state. The median difference is 0.3 meV. ", "doubts": ["Some of these results are doubtful; see the notes after them."], "ionisation": {"vertical_ionisation_energy": {"eV": {"ωB97M-V": 7.21, "PBE0-D3(BJ)": 7.02, "r²SCAN-D4": 7.19, "B2GP-PLYP-D3(BJ)": 6.84, "CCSD(T)": 7.04}, "agreement": "They agree on its sign, and span 0.37 eV (5% of ωB97M-V's).", "of_which_eV": {"spin–orbit": 0.04}}, "adiabatic_ionisation_energy": {"eV": {"ωB97M-V": 7.21, "PBE0-D3(BJ)": 7.01, "r²SCAN-D4": 7.17, "B2GP-PLYP-D3(BJ)": 6.84, "CCSD(T)": 7.04}, "agreement": "They agree on its sign, and span 0.37 eV (5% of ωB97M-V's).", "of_which_eV": {"zero-point": 0.01, "spin–orbit": 0.04}}, "the_ion's_relaxation_from_the_neutral's_structure_in_ωB97M-V_eV": -0.01, "the_orbital_that_is_emptied_in_ωB97M-V": {"percent_on": {"Fe 4s": 60, "Fe 3d": 38}, "rms_radius_Å": 1.5, "without_that_electron_it_is_a": "quintet"}}, "attachment": {"vertical_electron_affinity": {"eV": {"ωB97M-V": 0.6, "PBE0-D3(BJ)": 0.7, "r²SCAN-D4": 0.76, "B2GP-PLYP-D3(BJ)": 0.76, "CCSD(T)": 0.84}, "agreement": "They agree on its sign, and span 0.24 eV (40% of ωB97M-V's).", "of_which_eV": {"spin–orbit": -0.04}}, "adiabatic_electron_affinity": {"eV": {"ωB97M-V": 0.68, "PBE0-D3(BJ)": 0.77, "r²SCAN-D4": 0.81, "B2GP-PLYP-D3(BJ)": 0.85, "CCSD(T)": 0.91}, "agreement": "They agree on its sign, and span 0.23 eV (34% of ωB97M-V's).", "of_which_eV": {"zero-point": 0.04, "spin–orbit": -0.04}}, "anion's_vertical_detachment_energy": {"eV": {"ωB97M-V": 0.73, "PBE0-D3(BJ)": 0.82, "r²SCAN-D4": 0.89, "B2GP-PLYP-D3(BJ)": 0.89, "CCSD(T)": 0.98}, "agreement": "They agree on its sign, and span 0.25 eV (34% of ωB97M-V's).", "of_which_eV": {"spin–orbit": -0.04}}, "the_ion's_relaxation_from_the_neutral's_structure_in_ωB97M-V_eV": -0.05, "the_extra_electron's_orbital_in_the_relaxed_anion_in_ωB97M-V": {"percent_on": {"Fe 4s": 53, "C 2p": 15, "C 2s": 5, "beyond the free atoms' filled and partly filled shells": 24}, "rms_radius_Å": 2.5, "without_that_electron_it_is_a": "quartet"}}, "breaking": {"a_threshold_is": "The least energy that an electron has to bring, for two parts at rest in their lowest forms. An ion can appear later than that, since no barrier or rate of breaking is calculated, and attachment happens only at the molecule's resonances, which aren't calculated either. A negative threshold means that the step gives out energy. To break a bond into neutrals or an ion pair, an electron usually has to excite the molecule first, which can take several eV more than the energy given. Only the breaks that are listed were calculated, and another, such as one within a ligand or the loss of H2 or HX, may need less.", "breaks": [{"parts": [{"species": "Fe", "name": "iron atom", "spins": {"Fe": "quintet", "Fe⁺": "sextet", "Fe⁻": "quartet"}, "in_ωB97M-V_eV": {"adiabatic ionisation energy": 8.07, "adiabatic electron affinity": 0.11}}, {"species": "CH3", "name": "methyl radical", "spins": {"CH3": "doublet", "CH3⁺": "singlet", "CH3⁻": "singlet"}, "in_ωB97M-V_eV": {"adiabatic ionisation energy": 9.74, "adiabatic electron affinity": 0.05}}], "thresholds": [{"bond dissociation energy at 0 K": "FeMe → Fe + CH3", "eV": {"ωB97M-V": 1.9, "PBE0-D3(BJ)": 1.93, "r²SCAN-D4": 2.11, "B2GP-PLYP-D3(BJ)": 1.46, "CCSD(T)": 1.69}, "agreement": "They agree on its sign, and span 0.65 eV (34% of ωB97M-V's).", "of_which_eV": {"zero-point": -0.12, "spin–orbit": 0.04}}, {"dissociative ionisation": "e⁻ + FeMe → Fe⁺ + CH3 + 2 e⁻", "eV": {"ωB97M-V": 9.97, "PBE0-D3(BJ)": 9.59, "r²SCAN-D4": 9.85, "B2GP-PLYP-D3(BJ)": 9.25, "CCSD(T)": 9.57}, "agreement": "They agree on its sign, and span 0.72 eV (7% of ωB97M-V's).", "of_which_eV": {"zero-point": -0.12, "spin–orbit": 0.04}, "dissociation_energy_of_FeMe⁺_into_these_in_ωB97M-V_eV": 2.76}, {"dissociative ionisation": "e⁻ + FeMe → Fe + CH3⁺ + 2 e⁻", "eV": {"ωB97M-V": 11.63, "PBE0-D3(BJ)": 11.92, "r²SCAN-D4": 12.26, "B2GP-PLYP-D3(BJ)": 11.23, "CCSD(T)": 11.5}, "agreement": "They agree on its sign, and span 1.03 eV (9% of ωB97M-V's).", "of_which_eV": {"zero-point": -0.08, "spin–orbit": 0.04}, "dissociation_energy_of_FeMe⁺_into_these_in_ωB97M-V_eV": 4.43}, {"dissociative attachment": "e⁻ + FeMe → Fe⁻ + CH3", "eV": {"ωB97M-V": 1.79, "PBE0-D3(BJ)": 1.7, "r²SCAN-D4": 1.64, "B2GP-PLYP-D3(BJ)": 1.39, "CCSD(T)": 1.77}, "agreement": "They agree on its sign, and span 0.40 eV (22% of ωB97M-V's).", "of_which_eV": {"zero-point": -0.12, "spin–orbit": 0.04}, "dissociation_energy_of_FeMe⁻_into_these_in_ωB97M-V_eV": 2.47}, {"dissociative attachment": "e⁻ + FeMe → Fe + CH3⁻", "eV": {"ωB97M-V": 1.85, "PBE0-D3(BJ)": 2.0, "r²SCAN-D4": 2.24, "B2GP-PLYP-D3(BJ)": 1.5, "CCSD(T)": 1.64}, "agreement": "They agree on its sign, and span 0.74 eV (40% of ωB97M-V's).", "of_which_eV": {"zero-point": -0.15, "spin–orbit": 0.04}, "dissociation_energy_of_FeMe⁻_into_these_in_ωB97M-V_eV": 2.53}, {"ion pair": "e⁻ + FeMe → Fe⁺ + CH3⁻ + e⁻", "eV": {"ωB97M-V": 9.91, "PBE0-D3(BJ)": 9.66, "r²SCAN-D4": 9.98, "B2GP-PLYP-D3(BJ)": 9.3, "CCSD(T)": 9.52}, "agreement": "They agree on its sign, and span 0.68 eV (7% of ωB97M-V's).", "of_which_eV": {"zero-point": -0.15, "spin–orbit": 0.04}}]}], "notes": ["In ωB97M-V the lowest dissociative ionisation here is e⁻ + FeMe → Fe⁺ + CH3 + 2 e⁻, at 9.97 eV. It's the lowest in the other methods too.", "In ωB97M-V the lowest dissociative attachment here is e⁻ + FeMe → Fe⁻ + CH3, at 1.79 eV. Another is lower in CCSD(T)."]}, "structures": [{"species": "FeMe", "spin": "quartet", "⟨S²⟩_in_ωB97M-V": 3.99, "spins_relaxed": ["doublet", "quartet", "sextet"], "starts_relaxed": {"by the learned potential": 42, "by DFT": 15}, "in_ωB97X-D3(BJ)": {"parts": [{"part": "Fe", "count": 1, "Hirshfeld_charge_e": 0.18, "Hirshfeld_spin": 2.97}, {"part": "Me", "count": 1, "distances_Å": {"Fe–C": 1.968}, "Hirshfeld_charge_e": -0.18, "Hirshfeld_spin": 0.03}], "zero_point_energy_eV": 0.933, "harmonic_wavenumbers_cm⁻¹": "532 577 578 1146 1443 1444 3051 3142 3142", "atoms_Å": "Fe 0.000 0.000 0.000; C 1.900 -0.388 0.335; H 2.017 -0.791 1.344; H 2.254 -1.121 -0.394; H 2.484 0.532 0.241"}}, {"species": "FeMe⁺", "spin": "quintet", "⟨S²⟩_in_ωB97M-V": 6.01, "spins_relaxed": ["singlet", "triplet", "quintet", "septet"], "starts_relaxed": {"by the learned potential": 22, "by DFT": 6}, "in_ωB97X-D3(BJ)": {"parts": [{"part": "Fe", "count": 1, "Hirshfeld_charge_e": 0.93, "Hirshfeld_spin": 3.83}, {"part": "Me", "count": 1, "distances_Å": {"Fe–C": 1.946}, "Hirshfeld_charge_e": 0.07, "Hirshfeld_spin": 0.17}], "zero_point_energy_eV": 0.94, "harmonic_wavenumbers_cm⁻¹": "557 604 614 1191 1410 1413 3053 3164 3165", "atoms_Å": "Fe 0.000 0.000 0.000; C 1.881 -0.367 0.335; H 1.976 -0.754 1.353; H 2.209 -1.109 -0.398; H 2.432 0.570 0.220"}}, {"species": "FeMe⁻", "spin": "quintet", "⟨S²⟩_in_ωB97M-V": 6.03, "spins_relaxed": ["singlet", "triplet", "quintet"], "starts_relaxed": {"by the learned potential": 24, "by DFT": 6}, "in_ωB97X-D3(BJ)": {"parts": [{"part": "Fe", "count": 1, "Hirshfeld_charge_e": -0.56, "Hirshfeld_spin": 3.89}, {"part": "Me", "count": 1, "distances_Å": {"Fe–C": 2.07}, "Hirshfeld_charge_e": -0.44, "Hirshfeld_spin": 0.11}], "zero_point_energy_eV": 0.894, "harmonic_wavenumbers_cm⁻¹": "434 454 455 1100 1443 1444 2980 3056 3057", "atoms_Å": "Fe 0.000 0.000 0.000; C 2.010 -0.340 0.356; H 2.168 -0.726 1.373; H 2.416 -1.077 -0.353; H 2.596 0.586 0.251"}}], "notes_on_the_results": {"doubts": ["ωB97M-V is 0.40 eV from CCSD(T) for e⁻ + FeMe → Fe⁺ + CH3 + 2 e⁻ (and over 0.35 eV for 1 more threshold), so the main value is unsure.", "In the reference determinant of CCSD(T), FeMe is a mixture of spins (⟨S²⟩ is 4.38, against 3.75 for a pure quartet), which makes CCSD(T) and B2GP-PLYP-D3(BJ) less sure.", "The methods disagree on the spin of Fe⁺: the quartet is lower in ωB97M-V, by up to 0.13 eV. The relaxed Fe⁺ is taken as the sextet in every method.", "In the reference determinant of CCSD(T), FeMe at the anion's structure is a mixture of spins (⟨S²⟩ is 4.46, against 3.75 for a pure quartet), which makes CCSD(T) and B2GP-PLYP-D3(BJ) less sure."]}, "run_times": ["search over shapes, conformers and spins, with the learned potential OrbMol-v2 (5 atoms): 14 s on 4 vCPUs (AMD EPYC).", "ωB97X-D3(BJ) relaxations of a neutral species, with its vibrations, and its single points in four functionals and with spin–orbit coupling, and its ions at that structure, its Hartree–Fock orbitals and its dipole in small fields, in PySCF, 3 runs (1 to 5 atoms): 35 to 368 s each on 4 vCPUs (AMD EPYC).", "CCSD(T) in a quadruple-zeta basis, in PySCF, 3 runs (5 atoms): 112 to 275 s each on 8 vCPUs (AMD EPYC).", "search over the ions' shapes, conformers and spins, with the learned potential OrbMol-v2, 2 runs (4 to 5 atoms): 15 to 24 s each on 4 vCPUs (AMD EPYC).", "ωB97X-D3(BJ) relaxations of a cation, with its vibrations, and its single points in four functionals and with spin–orbit coupling, in PySCF, 3 runs (1 to 5 atoms): 17 to 124 s each on 4 vCPUs (AMD EPYC).", "ωB97X-D3(BJ) relaxations of an anion, with its vibrations, and its single points in four functionals and with spin–orbit coupling, in PySCF, 3 runs (1 to 5 atoms): 29 to 321 s each on 4 vCPUs (AMD EPYC).", "CCSD(T) in a quadruple-zeta basis, in PySCF, 6 runs (1 to 4 atoms): 9 to 33 s each on 4 vCPUs (AMD EPYC)."]}